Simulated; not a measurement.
{"formula": "Sr2Ag3Zn", "space_group": "Fmmm", "property": "electric field gradients and quadrupole couplings", "method": {"name": "r²SCAN", "program": "dft", "known_error": "In our tests on 74 crystals, 83 quadrupole couplings of various elements lay typically 10% from the measured ones, and within 25% four times in five, though small ones can be far off."}, "notes": ["The gradients are for atoms at rest. Vzz is the tensor's principal value of largest size. A coupling is the size of eQVzz/h, for the isotope's tabulated quadrupole moment Q (Stone, IAEA, INDC(NDS)-0833, 2021). A site's number counts its element's sites in the structure's order."], "caution": "Some of these results are doubtful; see the notes after them.", "structure": {"cell": {"a": 8.366, "b": 9.372, "c": 16.138}, "sites": [["Sr", "8f", 0.25, 0.25, 0.25], ["Sr", "8g", 0.2473, 0, 0], ["Ag", "8i", 0, 0, 0.1708], ["Ag", "16m", 0, 0.2426, 0.4142], ["Zn", "8i", 0, 0, 0.3332]], "relaxed_in": "r²SCAN", "starting_structure": "a calculated one from the Alexandria database"}, "values": {"sites": {"Sr1": {"Vzz_1e21_V_per_m2": -1.44, "asymmetry": 0.12, "isotope": "87Sr", "quadrupole_coupling_size_MHz": 10.6, "highest_NQR_line_MHz": 1.77}, "Sr2": {"Vzz_1e21_V_per_m2": -1.61, "asymmetry": 0.02, "isotope": "87Sr", "quadrupole_coupling_size_MHz": 11.8, "highest_NQR_line_MHz": 1.97}, "Ag1": {"Vzz_1e21_V_per_m2": 7.32, "asymmetry": 0.05}, "Ag2": {"Vzz_1e21_V_per_m2": 8.67, "asymmetry": 0.1}, "Zn": {"Vzz_1e21_V_per_m2": 6.16, "asymmetry": 0.04, "Vzz_axis": "along a", "isotope": "67Zn", "quadrupole_coupling_size_MHz": 18.2, "highest_NQR_line_MHz": 5.45}}}, "ground_state": {"method": "r²SCAN", "program": "dft", "energy_above_hull_meV_per_atom": 14, "magnetic_order": "none"}, "notes_on_the_results": {"notes": ["At Sr1, Sr2, Ag1 and Ag2, a coarser mesh of k-points may change the gradient by up to a quarter, or by 0.04 × 10²¹ V/m² where it is small."]}, "run_times": {"this_property": ["r²SCAN single point with electric field gradients, 2 runs (12 atoms): 11 s (288 k-points) and 20 s (600 k-points) on 16 vCPUs (AMD EPYC)."]}}